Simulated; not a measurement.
{"formula": "Cu2CdSiS4", "space_group": "Pmn2_1", "property": "the gap in a hybrid that is tuned to an exact condition in this crystal", "method": {"name": "an optimally tuned hybrid, starting from the crystal as relaxed in r²SCAN", "program": "Our DFT code; Quantum ESPRESSO 7.5 and the patched development version 8.0dev_s227 for the tuning; Wannier90 4.0.3", "run_in": "an optimally tuned hybrid with spin–orbit coupling", "in_general": "It is a PBE-based variant of Wing et al.'s hybrid (arXiv:2012.03278). Exact exchange has a share 1/ε∞ at long range. At short range it is tuned until removing an electron from a valence Wannier function costs its level's depth. Elements beyond Ni bring spin–orbit coupling. On 16 simple solids' measured cells, ours missed measured gaps by 0.13 eV on average, 0.4 at worst, allowing for omitted zero-point motion. Quantum ESPRESSO gives the energies, Wannier90 the function, pydefect the images' term and our DFT code the bands. Our own scripts find the share and the function's level and spread, and take spin–orbit coupling and off-mesh edges from a simpler hybrid.", "caveats": ["With r²SCAN's permittivity in place of a hybrid's, this version's gaps lay 0.1 eV under the published method's on average in 16 solids, and 0.3 eV under at most."]}, "notes": ["The crystal as relaxed in r²SCAN was calculated, with no atom moved, in a hybrid based on PBE whose share of exact exchange changes smoothly with the distance between electrons, from one value to another, and is half-way at 1.3 Å. That distance, set by a range parameter of 0.2 per bohr, is held fixed. Quantum ESPRESSO and Wannier90 tuned the share, and our DFT code gave the bands.", "The share at short range was tuned on a Wannier function of the topmost isolated valence bands (10 per formula unit), the one whose mean level was highest in a first trial. Its centre is at Cu, and its spread is 3.96 Å²."], "values": {"band_gap_by_the_optimally_tuned_hybrid_in_eV": 2.61, "excess_of_the_least_direct_gap_over_the_band_gap_by_the_optimally_tuned_hybrid_in_eV": 0, "tuned_share_of_exact_exchange_at_short_range_in_%": 25.5, "spread_of_the_Wannier_function_that_it's_tuned_on_in_Å²": 3.96}, "structure": {"cell": {"a": 7.611, "b": 6.44, "c": 6.239}, "sites": [["Cu", "4b", 0.2484, 0.1752, 0], ["Cd", "2a", 0, 0.3468, 0.4969], ["Si", "2a", 0, 0.6809, 0.9934], ["S", "2a", 0, 0.359, 0.9042], ["S", "2a", 0, 0.7086, 0.3361], ["S", "4b", 0.2238, 0.8405, 0.8653]], "relaxed_in": "r²SCAN", "starting_structure": "a calculated one from the Materials Project"}, "notes_on_the_results": {"notes": ["At long range the share is 14.9%, the inverse of the electronic permittivity, which by perturbation theory in r²SCAN is 6.73, the mean of the principal values 6.59, 6.64 and 6.95.", "In exact theory, taking an electron out of the highest filled level costs just that level's depth. A solid's bands are too spread out to show whether a hybrid obeys this, so it is asked of the function. In a cell of 64 atoms, with 0.29 eV added for the hole's periodic images, taking the electron out cost 0.13 eV more than the depth at a share of 22%, and 0.02 eV less than the depth at a share of 26%. A straight line through those gives the tuned share, 25.5%. An error of a tenth in the images' term would move that by 0.8 points.", "Band gap in the tuned hybrid, with spin–orbit coupling: 2.61 eV, direct, at Γ. Without the coupling the band gap is the same. The change that the coupling makes was found on a coarser k-mesh."]}, "run_times": {"this_calculation": ["Our DFT code, r²SCAN DFPT permittivity and Born charges with their ground state (16 atoms, 72 k-points, further k-points of its own for the field's response): 91 s on 16 vCPUs (AMD EPYC).", "pydefect, image-charge correction: 2 s on 4 vCPUs (AMD EPYC).", "Our DFT code, PBE-based global hybrid single point with band energies, 2 runs (16 atoms, bands at 4 k-points): 64 s (3×3×3 k-mesh) and 2.4 min (54 k-points) on 16 vCPUs (AMD EPYC).", "Our DFT code, range-separated hybrid single point, 2 runs (16 atoms): 46 s (3×3×3 k-mesh) and 96 s (54 k-points) on 16 vCPUs (Intel Xeon).", "Our DFT code, r²SCAN+SOC single point with band energies (16 atoms, 24 k-points, with a search for the band edges over many further k-points): 4 s on one H100 GPU.", "Our DFT code, PBE-based global hybrid+SOC single point (16 atoms, 3×3×3 k-mesh): 6.4 min on 16 vCPUs (AMD EPYC)."]}}